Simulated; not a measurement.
{"formula": "Ba5Eu8Zn4O21", "space_group": "I4/m", "property": "magnetic ordering temperature, exchange couplings and magnons", "method": {"name": "r²SCAN+U (U = 5.4 eV on Eu) linear response, with a classical Monte Carlo", "program": "The DFT code and UppASD 6.0.2", "known_error": "Our tests had too few crystals with such spins to give its error."}, "notes": ["These values belong to the calculated collinear order, which may well not be the real one, and another order would have others.", "The spins are turned slightly, with all the electrons free to relax, and the energy is mapped on E = −Σ J e·e over pairs of unit vectors, so a positive J favours parallel spins.", "The response is on a k-mesh of 45 points, with 392 empty bands and a smearing of 0.05 eV.", "The Curie–Weiss temperature is much rougher than an ordering temperature, and can have the wrong sign where couplings compete.", "With the same couplings, quantum spins S would have mean-field and Curie–Weiss temperatures (S + 1)/S times as large as these classical ones.", "The model leaves out the spins' dipolar energy, which matters where they order at a few kelvin.", "With a U the couplings and magnons may still be too strong. Classical spins order too low, which can hide that in the temperature.", "An element's sites are numbered as they come in the structure.", "The remaining notes are on the crystal's structure and ground state.", "r²SCAN puts Eu's filled 4f levels too high, which narrows the gap of a compound of divalent Eu or closes it, and its volume can be 5% too small. It also binds trivalent Eu too weakly, by about 0.6 eV for each Eu atom beyond its usual error, in our test against measurement.", "Beside the open 4f shell of trivalent Ce, Eu or Yb, the gap in r²SCAN usually opens at the 4f levels, and was 4 to 8 times too narrow in our tests on five oxides.", "r²SCAN can choose the wrong magnetic order, or give one to a crystal that really has none."], "caution": "Some of these results are doubtful; see the notes after them.", "values": {"curie_temperature_K": null}, "structure": {"cell": {"a": 13.973, "c": 5.773}, "sites": [["Ba", "2a", 0, 0, 0], ["Ba", "8h", 0.1381, 0.4683, 0], ["Eu", "8h", 0.1657, 0.7504, 0], ["Eu", "8h", 0.3572, 0.5886, 0], ["Zn", "8h", 0.0424, 0.2533, 0], ["O", "2b", 0, 0, 0.5], ["O", "8h", 0.0319, 0.6258, 0], ["O", "16i", 0.0455, 0.8207, 0.2463], ["O", "16i", 0.1463, 0.2605, 0.2444]], "relaxed_in": "r²SCAN", "starting_structure": "a measured one from the Crystallography Open Database"}, "ground_state": {"method": "r²SCAN", "program": "dft", "energy_above_hull_meV_per_atom": 0, "magnetic_order": "ferromagnetic"}, "notes_on_the_results": {"notes": ["None of the figures below is given as a value, since its Eu has the moment of the trivalent ion, whose real orbital moment cancels its spin, so that the real crystal may lack the model's spins on Eu.", "In this calculation it is an insulator. Its spins are Eu1 6.00 and Eu2 5.99 μB, with what they induce around them.", "The chief couplings in meV, each with the first atom's number of such neighbours: Eu2–Eu2 −0.16 (2 at 3.32 Å), −0.21 (1 at 4.70 Å); Eu1–Eu2 +0.17 (1 at 3.50 Å), −0.08 (2 at 3.67 Å), −0.46 (2 at 4.82 Å); Eu1–Eu1 −0.21 (2 at 3.73 Å). They are chosen by strength, number and nearness, and the strongest left out is Eu1–Eu2 −0.12 (1 at 6.48 Å).", "All of one atom's couplings add up to: Eu1 −1.49, Eu2 −1.63 meV. The model fades them out between 7 and 14 Å, and each sum is of the faded ones, though the chief couplings are given whole.", "Cooled in UppASD, the model ends in a spiral or canted state, 1.4 meV per spin below this order. In that state the Eu1–Eu1 pairs at 3.73 Å that are parallel in this order have a mean cosine of −0.95, and the Eu1–Eu2 pairs at 4.82 Å that are parallel in this order have a mean cosine of −0.96.", "In a classical Monte Carlo (UppASD) the cooled state orders at 2.3 K, against 5.2 K in mean field. That state isn't the collinear order that was calculated. Couplings from small turns may not hold so far from the calculated order, so they suggest only that turning some spins would lower it. The Curie–Weiss temperature is −6.0 K for these classical spins.", "In our tests this response put near neighbours' couplings up to about 4 meV too far in favour of the order that it started from. With couplings as weak as these, that can decide whether the order is stable, and raise its temperature and its magnons' energies and speeds.", "The remaining notes are on the crystal's structure and ground state.", "Its Eu has a moment of about 6 μB, which marks it as trivalent, or nearly so. The real trivalent ion has no moment in its ground state, since its orbital moment, which is left out here, cancels its spin. r²SCAN also puts its one empty majority-spin 4f level at or just above the Fermi level, which closes any real gap or makes it far too narrow."]}, "run_times": {"this_property": ["r²SCAN+U single point (38 atoms, 24 k-points, spin-polarised, light settings): 12 s on 16 vCPUs (AMD EPYC).", "r²SCAN+U single point with exchange couplings (38 atoms, 45 k-points, spin-polarised): 14 min on 32 vCPUs (Intel Xeon).", "UppASD, classical Heisenberg Monte Carlo temperature scan with the model's ground state (8 spins and 650 couplings per cell, supercells of some thousands of spins): 46 s on 16 vCPUs (AMD EPYC).", "Together these used 7.6 vCPU-hours."]}}